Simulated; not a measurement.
{"series": "added O (6 for each (1×1) cell), on bare (110) faces of the class: compound semiconductor", "what_changes": "the material, and with it the slab's cell and thickness", "about": "These values are gathered from the members' own records, and the series may have further members that aren't given here. A pair of members is compared in the methods that have both. The methods disagree on it if two put it in opposite orders, each by more than any stated margin, and it's otherwise too close to tell if one is within that margin. Signs are counted likewise. A percentage is null where the mean size is within the margin. Agreement between methods doesn't show that they're right.", "quantities": [{"quantity": "the mean energy of 1/2 O₂(g) → O(surface), in eV", "methods_and_checks": ["r²SCAN+rVV10, on the lowest structures that a search on learned potentials and DFT's relaxations found. A mean or a change counts from the starting surface. RPBE, rev-vdW-DF2 and HSE06 are single points on the r²SCAN+rVV10 structures and lattice, and of those only rev-vdW-DF2 has dispersion. The cell keeps the untreated lattice, so a modified layer can be strained. Energies have no zero-point, thermal or spin–orbit terms, and none is a barrier. Against measurements, r²SCAN+rVV10 overbound atoms on metals by a mean 12% of their bonds (28% for halogens), where RPBE erred by 5%, and its shifts of levels were off by 38%. Both missed our marks. No binding energy was checked on a semiconductor."], "members": [{"member": "bare GaAs(110), at 26.6 per nm²", "note": "Back bonds broken in the cell: 45. Added atoms that lie beneath a neighbour: 21. Atoms other than H, N, O, S and halogens that lie over 1.2 Å from the starting places that they best match: 12 As (up to 3.2 Å; 4 lifted by over 1.5 Å, and at most 2.8) and 9 Ga (up to 3.6 Å; 7 lifted by over 1.5 Å, and at most 2.6). With so many moved, another matching of the atoms could give far fewer broken and new bonds. New bonds among the surface's own atoms: 2 As–As.", "r²SCAN+rVV10": -2.46, "RPBE": -1.96, "rev-vdW-DF2": -2.36, "HSE06": -2.24}, {"member": "bare InP(110), at 24.5 per nm²", "note": "Back bonds broken in the cell: 30. Added atoms that lie beneath a neighbour: 19. Atoms other than H, N, O, S and halogens that lie over 1.2 Å from the starting places that they best match: 6 In (up to 3.2 Å) and 4 P (up to 2.5 Å; 1 lifted by over 1.5 Å, and at most 1.7). With so many moved, another matching of the atoms could give far fewer broken and new bonds.", "r²SCAN+rVV10": -3.11, "RPBE": -2.48, "rev-vdW-DF2": -2.9, "HSE06": -2.88}], "agreement": {"margin": 0.03, "all methods": {"on_each_member's_sign": {"agree": 2, "disagree": 0}, "on_each_pair's_order": {"agree": 1, "disagree": 0}}, "RPBE against r²SCAN+rVV10": {"on_each_member's_sign": {"agree": 2, "disagree": 0}, "on_each_pair's_order": {"agree": 1, "disagree": 0}, "mean_difference": 0.565, "mean_absolute_difference_as_percent_of_the_mean_size": 20.3, "mean_absolute_difference_in_changes_between_members_as_percent_of_their_mean_size": 20.0}, "rev-vdW-DF2 against r²SCAN+rVV10": {"on_each_member's_sign": {"agree": 2, "disagree": 0}, "on_each_pair's_order": {"agree": 1, "disagree": 0}, "mean_difference": 0.155, "mean_absolute_difference_as_percent_of_the_mean_size": 5.6, "mean_absolute_difference_in_changes_between_members_as_percent_of_their_mean_size": 16.9}, "HSE06 against r²SCAN+rVV10": {"on_each_member's_sign": {"agree": 2, "disagree": 0}, "on_each_pair's_order": {"agree": 1, "disagree": 0}, "mean_difference": 0.225, "mean_absolute_difference_as_percent_of_the_mean_size": 8.1, "mean_absolute_difference_in_changes_between_members_as_percent_of_their_mean_size": 1.5}}}, {"quantity": "the rise of the vacuum level over the slab's inside, in eV", "methods_and_checks": ["r²SCAN+rVV10, on the lowest structures that a search on learned potentials and DFT's relaxations found. A mean or a change counts from the starting surface. RPBE, rev-vdW-DF2 and HSE06 are single points on the r²SCAN+rVV10 structures and lattice, and of those only rev-vdW-DF2 has dispersion. The cell keeps the untreated lattice, so a modified layer can be strained. Energies have no zero-point, thermal or spin–orbit terms, and none is a barrier. Against measurements, r²SCAN+rVV10 overbound atoms on metals by a mean 12% of their bonds (28% for halogens), where RPBE erred by 5%, and its shifts of levels were off by 38%. Both missed our marks. No binding energy was checked on a semiconductor. A rebuilt layer's shift of levels depends on the structure that its search ended in, which all the methods share. In 76 such layers a second search moved it by a mean 22% (0.24 eV) in r²SCAN+rVV10, and by up to 2 eV, with a change of sign. It moved 78 plain overlayers' shifts by a mean 4%, and seven of those by 0.05 to 0.5 eV."], "members": [{"member": "bare GaAs(110), at 26.6 per nm²", "r²SCAN+rVV10": -0.06, "RPBE": -0.05, "rev-vdW-DF2": -0.01, "HSE06": -0.03}, {"member": "bare InP(110), at 24.5 per nm²", "r²SCAN+rVV10": 1.62, "RPBE": 1.59, "rev-vdW-DF2": 1.7, "HSE06": 1.74}], "agreement": {"margin": 0.03, "all methods": {"on_each_member's_sign": {"agree": 1, "disagree": 0, "too_close_to_tell": 1}, "on_each_pair's_order": {"agree": 1, "disagree": 0}}, "RPBE against r²SCAN+rVV10": {"on_each_member's_sign": {"agree": 2, "disagree": 0}, "on_each_pair's_order": {"agree": 1, "disagree": 0}, "mean_difference": -0.01, "mean_absolute_difference_as_percent_of_the_mean_size": 2.4, "mean_absolute_difference_in_changes_between_members_as_percent_of_their_mean_size": 2.4}, "rev-vdW-DF2 against r²SCAN+rVV10": {"on_each_member's_sign": {"agree": 1, "disagree": 0, "too_close_to_tell": 1}, "on_each_pair's_order": {"agree": 1, "disagree": 0}, "mean_difference": 0.065, "mean_absolute_difference_as_percent_of_the_mean_size": 7.7, "mean_absolute_difference_in_changes_between_members_as_percent_of_their_mean_size": 1.8}, "HSE06 against r²SCAN+rVV10": {"on_each_member's_sign": {"agree": 1, "disagree": 0, "too_close_to_tell": 1}, "on_each_pair's_order": {"agree": 1, "disagree": 0}, "mean_difference": 0.075, "mean_absolute_difference_as_percent_of_the_mean_size": 8.9, "mean_absolute_difference_in_changes_between_members_as_percent_of_their_mean_size": 5.4}}}]}